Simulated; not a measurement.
{"material": "amorphous SiO₂/largely crystalline HfO₂ with an oxide layer of 50% Al and 50% Hg", "family": "dipole layers between amorphous silica and largely crystalline hafnia", "design": {"dopant": "Hg", "codopant": "Al", "share": 50}, "added_cations_1e14_per_cm2": {"Al": 3.63, "Hg": 3.63}, "method": "Learned potentials made this structure. NEP89 quenched the two films, and PET-MAD relaxed them, and then, with every mass set to 25 u, melted the middle of the stack at 5000 K, held it at 3200 K for 4.5 ps, cooled it to 1400 K in 9 ps and then to 100 K, and relaxed it. r²SCAN at 500 eV (PAW, Γ point, dipole correction) then relaxed it for up to 12 steps, towards 0.12 eV/Å. Atoms tagged 0 stayed where the potentials put them, and those tagged 2 moved as one body. The undoped stacks' and crystalline oxides' values were calculated beforehand in the DFT code, with the same PAW files. A threshold shift is the vacuum step of a blank, which is the same stack with a layer of HfO₂, less this stack's.", "check_against_measurements": "This method missed its check: for six elements, differences between mean shifts were 0.32 V off, where 0.25 was allowed and predicting no change gives 0.44. That supports a large change's direction, and not its size. The other quantities are unchecked. Measured with Al alone, in other stacks: +40 mV for each 10¹⁴/cm² (Suarez-Segovia et al., IEEE Electron Device Letters), and +0.12 V for 0.56 nm of its oxide (Zheng et al., IEEE Transactions on Electron Devices, 2022). No measured shift was compared for Hg.", "limits": "There is no silicon channel, gate metal or fixed charge, and the layer was put at the interface by hand. The potentials have no explicit long-range electrostatics. PET-MAD's energies favour large dipoles more than r²SCAN's do, so it probably exaggerates differences between layers. The slab's free faces can set its gap. The melt's height is fixed by an assumed volume for each oxide, which the added thickness mostly repeats.", "note": "This is one small glass. Its step scatters from glass to glass by 0.6 to 1.2 V, depending on the layer, so only the mean of many is a prediction. A state's shares are as the DFT code divides it among the atoms, and another division would give other shares.", "zero_of_the_shifts": "The blank only adds HfO₂ to HfO₂, which should shift nothing, yet its vacuum step lies 0.26 ± 0.05 V from that of the stack with no layer, for an unknown cause. So the zero of these shifts is unsure by about that much, and those from the blank were mostly more negative than the measured ones.", "threshold_shift_of_all_cells_V": {"mean": -0.323, "standard_error": 0.075, "cells": 103, "mean_from_the_stack_with_no_layer": -0.052}, "r2SCAN": {"vacuum_step_hafnia_less_silica_eV": -0.353, "slab_gap_eV": 2.164, "highest_filled_state_shares": {"O": 0.95, "Si": 0.0, "Hf": 0.04, "Hg": 0.0, "Al": 0.0}, "lowest_empty_state_shares": {"O": 0.48, "Si": 0.01, "Hf": 0.03, "Hg": 0.46, "Al": 0.01}, "threshold_shift_V": -1.469, "largest_force_left_eV_per_angstrom": 0.077, "dopants": {"Al": {"effective_coordination_number": 4.13, "oxygen_bond_angstrom": 1.796, "share_of_its_oxygens_on_Si": 0.07, "share_of_its_oxygens_on_Hf": 0.79}, "Hg": {"effective_coordination_number": 2.99, "oxygen_bond_angstrom": 2.164, "share_of_its_oxygens_on_Si": 0.11, "share_of_its_oxygens_on_Hf": 0.67}}, "Si_O_Si_bridges": 46, "oxygens_on_one_Si": 3, "O_O_bonds": 0}, "structure_from_the_learned_potentials": {"cell_angstrom": [10.5, 10.5, 29.0], "elements": "O O Si O O O O O O Si Si Si Si O O Si O Si O O O Si Si O O Si O O Si O O O O Si O Si Si O O Si O O O O O O O O Si O O O Si O O O O Si Si Si Si O Si Si O O O O O Si O O Hf O O Hf O Hf Hf O O O Hf Hf O O Hf O Hf O Hf O O O Hf O Hf O O O O O Hf O O O O O O O O O O O O O O O O Hf O O Hf Hf O O O Hf O O Hf Hf O O O Hf O O Hf Hf O Hf Hf Hf Hg O Al Hg O O O Al Al O Hg O O O Al O Hg O", "tags": "110010010100100011101110111010101001111001101001011001010110000100111010212121212121211122222212111112212222111211112111111211222211222212212122111111111111111111", "positions_angstrom": [[0.793, 2.933, 12.502], [4.315, 8.482, 9.976], [0.344, 5.976, 6.306], [9.718, 9.804, 5.494], [5.966, 2.514, 13.641], [4.152, 6.838, 7.993], [7.251, 0.693, 5.378], [9.542, 4.525, 11.239], [0.529, 8.757, 7.613], [6.906, 10.097, 11.436], [0.458, 9.596, 8.985], [3.5, 6.407, 6.566], [5.648, 5.745, 11.737], [6.832, 5.11, 6.856], [0.654, 3.058, 8.037], [5.507, 4.121, 6.724], [6.93, 10.373, 9.848], [9.407, 8.531, 11.211], [7.891, 5.488, 9.279], [6.113, 8.684, 7.998], [2.003, 2.325, 10.231], [5.736, 3.873, 9.699], [8.526, 5.668, 10.789], [4.323, 5.068, 6.109], [0.187, 8.9, 12.186], [1.632, 9.488, 11.666], [5.008, 4.724, 12.765], [5.189, 3.599, 8.232], [0.647, 2.079, 9.343], [5.562, 2.706, 5.852], [7.264, 5.797, 11.784], [8.28, 10.356, 7.582], [7.454, 0.774, 12.332], [6.818, 10.139, 8.265], [4.544, 0.043, 5.462], [2.05, 2.101, 11.86], [4.584, 3.309, 13.403], [5.386, 9.786, 11.883], [9.597, 9.305, 9.804], [5.759, 1.071, 6.016], [3.595, 9.379, 7.613], [5.043, 7.17, 12.093], [6.551, 2.941, 10.578], [9.48, 6.137, 7.235], [3.472, 2.554, 12.477], [8.721, 3.647, 7.586], [3.735, 7.748, 5.604], [1.647, 9.284, 10.051], [0.486, 8.895, 5.979], [9.922, 2.146, 10.442], [9.465, 6.962, 10.884], [1.92, 6.02, 6.783], [4.563, 8.34, 8.417], [8.683, 2.826, 12.986], [1.916, 9.595, 5.534], [5.171, 5.276, 10.238], [0.292, 7.362, 5.409], [4.416, 8.545, 11.579], [7.457, 1.841, 13.528], [8.717, 0.44, 6.11], [3.476, 9.358, 5.984], [0.119, 4.393, 5.827], [10.071, 3.192, 6.821], [9.791, 3.047, 11.821], [9.642, 1.796, 6.109], [0.574, 0.648, 8.609], [2.931, 8.698, 12.236], [1.781, 0.525, 12.134], [5.198, 0.88, 18.121], [8.234, 5.179, 7.723], [7.93, 8.855, 11.764], [5.866, 0.78, 7.612], [6.644, 5.897, 22.095], [2.117, 9.257, 15.346], [4.895, 7.011, 21.804], [6.848, 6.882, 18.268], [6.643, 4.524, 23.567], [4.815, 4.311, 19.415], [1.397, 3.234, 23.195], [6.072, 7.822, 16.662], [3.146, 4.524, 23.566], [6.467, 3.084, 19.481], [8.395, 8.484, 23.191], [3.331, 1.784, 18.029], [1.398, 9.739, 21.608], [3.4, 6.809, 16.145], [8.319, 4.143, 19.472], [3.094, 3.071, 19.7], [3.144, 5.897, 22.092], [3.144, 9.774, 23.567], [10.145, 0.651, 22.091], [10.145, 4.527, 23.568], [3.145, 2.084, 23.621], [6.645, 7.333, 23.62], [4.143, 8.596, 15.801], [1.396, 4.488, 21.611], [10.193, 6.887, 18.482], [10.152, 3.104, 19.688], [3.147, 8.299, 19.865], [8.574, 8.033, 18.009], [7.074, 6.222, 14.841], [8.393, 4.489, 21.612], [8.395, 3.233, 23.194], [10.151, 5.611, 20.004], [10.145, 2.085, 23.619], [3.144, 7.333, 23.617], [4.895, 1.762, 21.804], [10.145, 7.336, 23.619], [10.275, 0.651, 16.185], [7.81, 1.261, 14.967], [8.473, 5.527, 17.975], [8.393, 9.738, 21.607], [6.797, 0.398, 19.971], [10.035, 0.396, 19.826], [8.327, 2.605, 18.028], [3.193, 0.406, 19.897], [8.394, 7.013, 21.803], [3.103, 5.614, 19.931], [6.717, 5.588, 19.951], [10.118, 1.629, 18.205], [10.19, 8.366, 19.882], [8.153, 0.199, 17.749], [1.485, 9.455, 19.53], [6.645, 0.648, 22.094], [2.804, 1.33, 16.102], [6.52, 8.415, 19.52], [10.144, 9.777, 23.56], [1.396, 8.484, 23.191], [4.895, 9.735, 21.61], [1.396, 1.765, 21.804], [8.395, 9.478, 19.466], [1.399, 4.193, 19.491], [4.896, 4.486, 21.609], [6.646, 2.083, 23.62], [6.646, 9.774, 23.566], [4.896, 8.481, 23.193], [1.387, 5.615, 18.012], [8.395, 1.764, 21.803], [3.145, 0.648, 22.095], [3.05, 6.949, 18.31], [1.395, 7.013, 21.802], [4.862, 9.735, 19.449], [10.144, 5.899, 22.095], [4.896, 3.232, 23.193], [1.984, 3.791, 15.845], [4.356, 3.473, 17.591], [1.486, 0.186, 16.213], [8.993, 5.661, 14.903], [4.026, 8.97, 17.738], [1.304, 8.089, 17.951], [0.503, 5.485, 14.938], [6.866, 1.547, 18.542], [6.925, 8.039, 15.109], [8.375, 8.956, 15.237], [5.232, 5.227, 15.814], [1.248, 2.904, 17.753], [1.466, 0.312, 18.027], [3.892, 3.788, 14.798], [8.602, 0.033, 15.922], [4.948, 5.982, 18.159], [1.168, 7.428, 15.082], [5.467, 8.715, 14.397]]}, "structure_after_r2SCAN": {"cell_angstrom": [10.5, 10.5, 29.0], "elements": "O O Si O O O O O O Si Si Si Si O O Si O Si O O O Si Si O O Si O O Si O O O O Si O Si Si O O Si O O O O O O O O Si O O O Si O O O O Si Si Si Si O Si Si O O O O O Si O O Hf O O Hf O Hf Hf O O O Hf Hf O O Hf O Hf O Hf O O O Hf O Hf O O O O O Hf O O O O O O O O O O O O O O O O Hf O O Hf Hf O O O Hf O O Hf Hf O O O Hf O O Hf Hf O Hf Hf Hf Hg O Al Hg O O O Al Al O Hg O O O Al O Hg O", "tags": "110010010100100011101110111010101001111001101001011001010110000100111010212121212121211122222212111112212222111211112111111211222211222212212122111111111111111111", "positions_angstrom": [[0.804, 2.898, 12.494], [4.326, 8.47, 9.976], [0.344, 5.976, 6.306], [9.718, 9.804, 5.494], [5.976, 2.463, 13.655], [4.152, 6.838, 7.993], [7.251, 0.693, 5.378], [9.545, 4.494, 11.242], [0.529, 8.757, 7.613], [6.904, 10.073, 11.433], [0.458, 9.596, 8.985], [3.5, 6.407, 6.566], [5.655, 5.708, 11.751], [6.832, 5.11, 6.856], [0.654, 3.058, 8.037], [5.507, 4.121, 6.724], [6.927, 10.362, 9.846], [9.409, 8.511, 11.203], [7.919, 5.484, 9.28], [6.113, 8.684, 7.998], [2.008, 2.32, 10.216], [5.683, 3.816, 9.722], [8.538, 5.646, 10.795], [4.323, 5.068, 6.109], [0.187, 8.897, 12.168], [1.639, 9.462, 11.655], [5.031, 4.673, 12.771], [5.189, 3.599, 8.232], [0.648, 2.077, 9.341], [5.562, 2.706, 5.852], [7.27, 5.758, 11.777], [8.28, 10.356, 7.582], [7.467, 0.748, 12.318], [6.818, 10.139, 8.265], [4.544, 0.043, 5.462], [2.062, 2.076, 11.84], [4.593, 3.252, 13.387], [5.387, 9.763, 11.887], [9.598, 9.275, 9.79], [5.759, 1.071, 6.016], [3.595, 9.379, 7.613], [5.041, 7.133, 12.082], [6.474, 2.856, 10.588], [9.48, 6.137, 7.235], [3.499, 2.509, 12.427], [8.721, 3.647, 7.586], [3.735, 7.748, 5.604], [1.65, 9.272, 10.038], [0.486, 8.895, 5.979], [9.924, 2.127, 10.438], [9.48, 6.937, 10.906], [1.92, 6.02, 6.783], [4.563, 8.34, 8.417], [8.689, 2.785, 12.982], [1.916, 9.595, 5.534], [5.168, 5.238, 10.252], [0.292, 7.362, 5.409], [4.425, 8.517, 11.582], [7.468, 1.794, 13.532], [8.717, 0.44, 6.11], [3.476, 9.358, 5.984], [0.119, 4.393, 5.827], [10.071, 3.192, 6.821], [9.798, 3.017, 11.826], [9.642, 1.796, 6.109], [0.574, 0.648, 8.609], [2.932, 8.665, 12.218], [1.792, 0.501, 12.109], [5.257, 0.748, 18.107], [8.234, 5.179, 7.723], [7.927, 8.828, 11.742], [5.866, 0.78, 7.612], [6.692, 5.752, 22.07], [2.114, 9.139, 15.323], [4.943, 6.866, 21.779], [6.891, 6.766, 18.242], [6.69, 4.379, 23.542], [4.86, 4.179, 19.399], [1.444, 3.089, 23.17], [6.092, 7.735, 16.659], [3.194, 4.38, 23.541], [6.504, 2.952, 19.465], [8.443, 8.339, 23.166], [3.394, 1.62, 18.022], [1.445, 9.594, 21.583], [3.445, 6.722, 16.121], [8.361, 4.019, 19.448], [3.133, 2.933, 19.663], [3.192, 5.752, 22.067], [3.192, 9.629, 23.542], [10.193, 0.506, 22.066], [10.193, 4.382, 23.543], [3.193, 1.939, 23.597], [6.693, 7.188, 23.595], [4.154, 8.524, 15.789], [1.444, 4.343, 21.586], [10.236, 6.764, 18.462], [10.209, 2.969, 19.65], [3.201, 8.164, 19.842], [8.62, 7.908, 17.992], [7.049, 6.141, 14.806], [8.441, 4.344, 21.587], [8.443, 3.088, 23.17], [10.193, 5.469, 19.968], [10.193, 1.94, 23.594], [3.192, 7.188, 23.592], [4.943, 1.617, 21.779], [10.193, 7.191, 23.594], [10.31, 0.55, 16.144], [7.838, 1.19, 14.956], [8.51, 5.396, 17.944], [8.441, 9.593, 21.582], [6.856, 0.27, 19.946], [10.072, 0.264, 19.801], [8.36, 2.481, 18.02], [3.235, 0.271, 19.861], [8.442, 6.868, 21.778], [3.157, 5.481, 19.897], [6.76, 5.458, 19.918], [10.152, 1.506, 18.189], [10.239, 8.228, 19.861], [8.209, 0.079, 17.723], [1.535, 9.321, 19.51], [6.692, 0.503, 22.069], [2.88, 1.15, 16.101], [6.56, 8.287, 19.492], [10.192, 9.632, 23.536], [1.444, 8.339, 23.166], [4.942, 9.59, 21.585], [1.444, 1.62, 21.779], [8.447, 9.349, 19.447], [1.448, 4.069, 19.469], [4.944, 4.341, 21.584], [6.694, 1.938, 23.595], [6.693, 9.63, 23.541], [4.943, 8.336, 23.168], [1.442, 5.491, 17.988], [8.442, 1.619, 21.778], [3.192, 0.503, 22.07], [3.092, 6.827, 18.275], [1.442, 6.868, 21.777], [4.913, 9.596, 19.438], [10.192, 5.754, 22.07], [4.944, 3.088, 23.168], [2.046, 3.646, 15.868], [4.405, 3.336, 17.563], [1.51, 0.068, 16.204], [8.975, 5.624, 14.88], [4.043, 8.884, 17.722], [1.347, 7.972, 17.931], [0.469, 5.426, 14.947], [6.907, 1.421, 18.526], [6.922, 7.958, 15.103], [8.376, 8.873, 15.212], [5.241, 5.079, 15.857], [1.282, 2.796, 17.694], [1.484, 0.2, 18.012], [3.854, 3.72, 14.751], [8.633, -0.057, 15.896], [4.996, 5.844, 18.122], [1.169, 7.319, 15.11], [5.48, 8.651, 14.388]]}, "run_times": ["melt and quench of 2 cells with the learned potential PET-MAD, 64 runs (162 atoms): 2,296 to 6,358 s each on 4 vCPUs (AMD EPYC, Intel Xeon).", "r²SCAN relaxation, 126 runs (162 atoms): 115 to 1,462 s each on 16 vCPUs (AMD EPYC, Intel Xeon).", "HSE06 single point, 4 runs (162 atoms): 617 to 666 s each on 16 vCPUs (AMD EPYC)."]}